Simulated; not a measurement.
{"formula": "BaSrSn", "space_group": "Pnma", "property": "effective masses", "method": {"name": "r²SCAN without spin–orbit coupling or phonons, as the bare bands' conductivity masses, averaged over each edge's carriers at 300 K", "program": "The DFT code and BoltzTraP2 26.3.1", "known_error": "In our tests against HSE06 with spin–orbit coupling, r²SCAN's mean masses were 8% off for the electrons of 12 semiconductors and 13% off for the holes of nine, which were mostly too light."}, "notes": ["A carrier's mass is the harmonic mean over directions.", "The distance to the next band is the least at one k-point, among the states within 0.1 eV of the edge.", "Spin–orbit coupling on its heavy atoms can change the masses markedly."], "caution": "The crystal's structure or ground state is in some doubt; see the notes after the results.", "structure": {"cell": {"a": 8.955, "b": 5.484, "c": 10.153}, "sites": [["Ba", "4c", 0.0228, 0.25, 0.1797], ["Sr", "4c", 0.1474, 0.25, 0.5754], ["Sn", "4c", 0.2643, 0.25, 0.8944]], "relaxed_in": "r²SCAN", "starting_structure": "a calculated one from the Alexandria database"}, "values": {"electron_mass_mₑ": 0.21, "electron_masses_by_direction_mₑ": {"along b": 0.091, "along c": 0.53, "along a": 0.56}, "electron_density_of_states_mass_mₑ": 0.28, "effective_density_of_conduction_states_at_300_K_per_cm3": 3.7e+18, "conduction_bottom_at": "Γ", "distance_to_the_next_conduction_band_eV": 0.59, "hole_mass_mₑ": 0.28, "hole_masses_by_direction_mₑ": {"along b": 0.11, "along a": 0.99, "along c": 1.7}, "hole_density_of_states_mass_mₑ": 0.53, "effective_density_of_valence_states_at_300_K_per_cm3": 9.6e+18, "valence_top_at": "Γ", "distance_to_the_next_valence_band_eV": 0.14}, "ground_state": {"method": "r²SCAN", "program": "dft", "energy_above_hull_meV_per_atom": 0, "magnetic_order": "none"}, "notes_on_the_results": {"notes": ["The remaining notes are on the crystal's structure and ground state.", "In r²SCAN, a gap as narrow as this crystal's is often half the real one, or less."]}, "run_times": {"this_property": ["r²SCAN single point with band energies, 6 runs (12 atoms, 54 k-points): from 11 s (bands at 28 k-points) to 23 s (bands at 320 k-points) on 16 vCPUs (AMD EPYC), summing to 1.9 min.", "BoltzTraP2, band interpolation and Boltzmann transport (12 atoms, 6 bands, 502 irreducible k-points): 9 s on 4 vCPUs (AMD EPYC).", "Together these used 30 vCPU-minutes."]}}